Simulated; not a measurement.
{"step": "WOCl* → WO* + Cl*", "face": "W(110)", "about": "Part of a network of reactions for the thermal atomic layer deposition of W on itself. The slab was cut from the crystal at rev-vdW-DF2's lattice (a = 3.172 Å), and is 6.7 Å thick, with its lowest 50% of atoms held. In rev-vdW-DF2's tests of this slab with Cl, CO and an adatom, a finer k-mesh than the energies' moved an energy of adsorption by up to 0.04 eV (2.1%), a wider cell (where the site was the same) by 0.010 eV (0.5%), and more held layers by 0.02 eV (0.8%), where the percentages are of those energies' mean size.", "method": "Plane-wave PAW DFT in our DFT code. rev-vdW-DF2 made the structures and vibrations, from starts that learned potentials proposed, and r²SCAN+rVV10, optB88-vdW and RPBE are single points on those structures. optB88-vdW is close kin to rev-vdW-DF2, so their agreement shows little, and RPBE has no dispersion, so it binds large fragments too weakly. A star marks what is adsorbed. Each fragment is alone in its cell on a clean face, where a film that grows is crowded and rough. Energies are electronic, with no zero-point energy unless they say so. The slab is W64, with its lowest 32 atoms held, in a cell of 1.14 nm² by 22.5 Å, with a dipole correction. Its k-mesh is 3×3 for structures and 3×3 for energies, which are extrapolated from a Gaussian smearing of 0.2 eV. Each energy had a search for lower electronic states. rev-vdW-DF2's also tested for a magnet, and the other methods have spin only where it found one. Wavenumbers are with the slab held still, so by the reduced mass the stretch of a bond to one of its atoms is too low, by up to about half where that atom is much the lighter. Reactants and products are each at their lowest found, and apart, from runs that aren't among those timed here. Atoms count as bonded within 1.22 times the sum of their covalent radii plus 0.1 Å, and hollows of different stacking aren't told apart.", "search": "The learned potential PET-MAD began 18 scans and 40 guesses with the bonds half made, and refined the lowest, which it also tried at 24 other places. Another learned potential climbed from 32 copies of the lowest tops. DFT tried 4 of the lowest paths, and a lower one may exist. Moves between sites and conformers are taken to be faster than the step. One calculator jumped between all these structures, which is the likely cause of any warning on its trajectory's energy.", "known_errors": ["Against 15 barriers of small molecules on Ru, Rh, Ir and NiAl, derived from measurements (three are those of functionals that match molecular beams, one of them RPBE), the mean absolute error was 0.41 eV (46% of the mean size) in rev-vdW-DF2, 0.50 (55%) in r²SCAN+rVV10, 0.35 (39%) in optB88-vdW and 0.16 (18%) in RPBE. On average rev-vdW-DF2 put the 7 from the gas 0.56 eV (77%) too low, the 5 splittings on the surface 0.29 eV (31%) too low and the 3 recombinations 0.28 eV (22%) too high. In rev-vdW-DF2, 29 differences between them of over 0.2 eV (0.87 on average) were 58% off, and 86% had the right sign. So rev-vdW-DF2 missed our pass mark (0.2 eV and 25%, with differences under 50% off and 85% right in sign). RPBE met it. Trends between faces are barely tested. No measured case had a halogen, a precursor or a large ligand, or was on Mo or a silicide.", "In all 26 whole reactions that were checked against tabulated enthalpies (of metal halides, carbonyls and RuO₄), all four methods put the way from the gaseous precursor to the film too far uphill, by a mean 1.6 to 1.9 eV a molecule (47% to 57% of the mean size). Their spread doesn't show this error, and how it's shared among the steps is unknown.", "A random 162 steps were searched again on PET-MAD alone, about three times as hard and from another seed. In rev-vdW-DF2 its top was over 0.1 eV lower (about 14% of a typical barrier) in 24, and that much higher in 11. Only 10 of the lower ones were converged saddles that lead to the products, and those were at most 0.5 eV lower.", "As a test of the program alone, VASP made r²SCAN+rVV10 single points on the same structures for 1099 steps of smaller fragments without spin. Its barriers differed from our DFT code's by a mean 0.004 eV (0.6% of their mean size), and by at most 0.03."], "outcome": "The top is a saddle that was converged on DFT's forces, with a negative curvature along its mode. DFT relaxations from its two sides gave the structures before and after it. Those could stop at 0.05 eV/Å, so either may be a shelf and no true minimum.", "top_above_the_reactants_eV": {"rev-vdW-DF2": 0.73, "r²SCAN+rVV10": 0.79, "optB88-vdW": 0.74, "RPBE": 0.8, "range": "0.07 eV, 9% of their mean size (0.06 eV without RPBE)"}, "reaction_energy_eV": {"rev-vdW-DF2": 0.57, "r²SCAN+rVV10": 0.57, "optB88-vdW": 0.61, "RPBE": 0.67, "range": "0.10 eV, 17% of their mean size (0.04 eV without RPBE)", "signs": "agree"}, "rates": {"about": "By transition-state theory, at kT/h over the highest in free energy of the top and the two sides, with no tunnelling, diffusion or count of equivalent paths. Where two fragments meet, a constant is per site, and is to be multiplied by both coverages. The adsorbate's atoms vibrate harmonically on a rigid slab, with imaginary modes and those under 50 cm⁻¹ raised to that, which understates the entropy of what is loosely bound.", "°C": [200, 300, 400], "forward": {"rev-vdW-DF2_zero_point_change_to_the_top_eV": -0.01, "rev-vdW-DF2_prefactor_over_the_top_at_300_°C_per_s": "5.0e+12", "log10_rate_constant_per_s": {"rev-vdW-DF2": [5.1, 6.4, 7.4], "r²SCAN+rVV10": [4.4, 5.9, 6.9], "optB88-vdW": [4.9, 6.3, 7.3], "RPBE": [4.3, 5.8, 6.8], "range": [0.8, 0.6, 0.6], "range_without_RPBE": [0.7, 0.5, 0.5]}}, "backward": {"rev-vdW-DF2_zero_point_change_to_the_top_eV": -0.01, "rev-vdW-DF2_prefactor_over_the_top_at_300_°C_per_s": "6.0e+12", "log10_rate_constant_per_s": {"rev-vdW-DF2": [11.1, 11.4, 11.7], "r²SCAN+rVV10": [10.5, 10.9, 11.2], "optB88-vdW": [11.5, 11.8, 11.9], "RPBE": [11.4, 11.7, 11.9], "range": [1.0, 0.9, 0.7], "range_without_RPBE": [1.0, 0.9, 0.7]}}}, "in_rev-vdW-DF2": {"apart": {"WOCl*": "W to 4 W; Cl to 1 W; O to 1 W", "WO*": "W to 4 W; O to 1 W", "Cl*": "Cl to 3 W"}, "along_the_path": {"before": {"eV_against_the_top_on_the_structures_mesh": -0.72, "parting_W1–Cl2_Å": 2.38, "bonded": "W to 4 W; Cl to 1 W; O to 1 W"}, "top": {"eV_against_the_top_on_the_structures_mesh": 0.0, "parting_W1–Cl2_Å": 3.41, "bonded": "W to 4 W; Cl to 2 W; O to 1 W"}, "after": {"eV_against_the_top_on_the_structures_mesh": -0.11, "parting_W1–Cl2_Å": 3.92, "bonded": "W to 4 W; Cl to 3 W; O to 1 W"}}, "at_the_top": {"bonds_to_the_slab_Å": {"W1–W(s)": [2.53, 2.56, 2.83, 2.93], "Cl2–W(s)": [2.5, 2.62], "O3–W(s)": [2.02]}, "own_bonds_Å": {"W1–O3": 1.84}, "bader_charge_e": -1.09, "bader_charges_e": {"W1": 0.51, "Cl2": -0.61, "O3": -0.99}, "work_function_eV": {"clean": 5.02, "with_it": 4.73}, "d_band_centre_of_the_bonded_atoms_when_clean_eV": 0.0, "largest_move_of_a_slab_atom_Å": 0.23, "wavenumbers_cm-1": "3i 71 94 97 171 224 240 407 683", "structure_Å": "W1 0.00 0.00 1.97; Cl2 -3.04 1.53 2.20; O3 1.51 -1.03 2.21; W(s) 0.92 1.38 0.03; W(s) 1.85 -1.25 0.23; W(s) -1.77 1.33 0.06; W(s) -0.95 -1.28 0.00; W(s) -4.55 1.37 0.07"}}, "run_times": ["a search for a fragment's poses with the learned potential PET-MAD (67 atoms): 249 s on 16 vCPUs (AMD EPYC).", "a search for a step's saddles with the learned potential PET-MAD (67 atoms): 287 s on 16 vCPUs (Intel Xeon).", "rev-vdW-DF2 search for a saddle and its ends in our DFT code, with the learned potential PET-MAD choosing the steps, 2 runs (67 atoms): 579 to 1,272 s each on 16 vCPUs (AMD EPYC).", "rev-vdW-DF2 relaxation of a slab in our DFT code (64 atoms): 78 s on 16 vCPUs (Intel Xeon).", "rev-vdW-DF2 single point on a slab in our DFT code, with a search for lower electronic states, 3 runs (64 to 67 atoms): 35 to 337 s each on 16 vCPUs (AMD EPYC, Intel Xeon).", "r²SCAN+rVV10 single point on a slab in our DFT code, with a search for lower electronic states, 2 runs (64 to 67 atoms): 183 to 196 s each on 16 vCPUs (AMD EPYC, Intel Xeon).", "optB88-vdW single point on a slab in our DFT code, with a search for lower electronic states, 2 runs (64 to 67 atoms): 75 to 116 s each on 16 vCPUs (AMD EPYC, Intel Xeon).", "RPBE single point on a slab in our DFT code, with a search for lower electronic states, 2 runs (64 to 67 atoms): 33 to 36 s each on 16 vCPUs (AMD EPYC).", "searches for saddles and their ends with a learned potential, and not DFT (67 atoms): 14 s on one shared H100.", "rev-vdW-DF2 force constants of an adsorbate by finite differences in our DFT code (67 atoms): 953 s on 16 vCPUs (Intel Xeon)."]}